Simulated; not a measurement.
{"formula": "Nb3Au", "space_group": "Cmmm", "property": "plasma frequency and Fermi velocity", "method": {"name": "r²SCAN", "program": "The DFT code and BoltzTraP2 26.3.1", "known_error": "In our tests on 28 metals, its plasma frequencies missed the measured ones by 13% in the median and were mostly too high, most of all in the magnets Fe and FeSn, at 1.7 and 2.6 times the measured."}, "notes": ["BoltzTraP2 interpolated the bands from 1263 irreducible k-points. The sums over the Fermi surface are at 300 K, without spin–orbit coupling. The plasma frequency is Drude's, unscreened. All electrons are taken to have one mean free path λ, which isn't calculated. Correlations that make electrons heavier are left out."], "values": {"plasma_frequency_eV": 5.59, "rms_fermi_velocity_1e5_m_per_s": 5.46, "resistivity_times_mean_free_path_1e-16_ohm_m2": 9.47, "lowest_plasma_frequency_eV": 4.61, "highest_plasma_frequency_eV": 6.22, "resistivity_times_mean_free_path_along_best_axis_1e-16_ohm_m2": 7.09, "resistivity_times_mean_free_path_along_worst_axis_1e-16_ohm_m2": 15.2}, "structure": {"cell": {"a": 3.468, "b": 4.384, "c": 9.318}, "sites": [["Nb", "2a", 0, 0, 0], ["Nb", "4l", 0, 0.5, 0.2518], ["Au", "2d", 0, 0, 0.5]], "relaxed_in": "r²SCAN", "starting_structure": "a calculated one from the Alexandria database"}, "ground_state": {"method": "r²SCAN", "program": "dft", "energy_above_hull_meV_per_atom": 26, "magnetic_order": "none"}, "notes_on_the_results": {"notes": ["The plasma frequency is 6.22 eV along a, 5.82 along b and 4.61 along c, with a root mean square of 5.59. On their own k-mesh, these sums have 0.71 states per eV and atom at the Fermi level.", "The resistivity times λ is 7.09 × 10⁻¹⁶ Ω m² along a, 9.11 along b and 15.2 along c, with a harmonic mean of 9.47.", "The remaining notes are on the crystal's structure and ground state.", "Another structure of this formula, a measured one (COD 1510254) in space group Pm-3n, lies 20 meV per atom below the crystal."]}, "run_times": {"this_property": ["r²SCAN single point with band energies, 4 runs (4 atoms, 576 k-points): from 21 s (bands at 196 k-points) to 31 s (bands at 500 k-points) on 4 vCPUs (Intel Xeon), summing to 97 s.", "r²SCAN single point with band energies (4 atoms, 576 k-points, bands at 1,263 k-points): 10 s on 16 vCPUs (Intel Xeon).", "BoltzTraP2, band interpolation and Boltzmann transport, 3 runs (4 atoms, 5 bands): from 11 s (196 irreducible k-points) to 16 s (1,263 irreducible k-points) on 4 vCPUs (AMD EPYC), summing to 39 s.", "Together these used 12 vCPU-minutes."]}}